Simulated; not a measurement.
{"conductor": "ZrN (rock salt)", "space_group": "Fm-3m (225)", "shape": "a free-standing (111) film with both faces ending in Zr", "atoms_in_the_bare_cut's_repeat": "Zr3N2", "nominal_thickness_nm_at_r²SCAN's_lattice": 0.66, "series": ["The (111) films of ZrN (rock salt) with both faces ending in Zr", "Conductors' bare films of about 0.7 nm in thickness"], "about": "The ballistic conductance counts the channels that are open along the current, with the atoms at rest. It's the most that this perfect periodic structure could pass, with ideal contacts, and isn't a resistivity: a real line conducts far less once it's longer than a mean free path, and roughness can scatter its surface's states most.", "method": "Plane-wave PAW DFT in VASP, in r²SCAN, PBEsol and RPBE, at 450 eV, with the datasets N and Zr_sv, about 15 Å of vacuum and no dipole correction. The structure is r²SCAN's, and in PBEsol and RPBE it's scaled evenly to that method's own bulk volume, without being relaxed again. The self-consistent run, which gives the work function, has a Gaussian smearing of 0.06 eV, and k-points that span 60 Å or more. In its fixed potential we took the bands and their slopes at 536 k-points in r²SCAN, on a mesh that is 2 times as fine near the Fermi level. Our own script then continued each level linearly across its cell of that mesh, found the chemical potential at 300 K, and averaged the number of open channels over the electrons' energies. The bulk's values are calculated likewise, along the same direction. The nominal thickness is that of a layer that holds the conductor's atoms at the bulk's mean volume for an atom. The excess energy is at 0 K, over as much of the bulk crystal as its atoms make, with the rest as Zr metal. That is a lower bound, as the conductor may form a richer compound before it can stand beside that element. 1 fΩ m² is 10⁻¹⁵ Ω m², and one quantum is 77.5 µS.", "structure_found_by": "It's a flat cut through the crystal. It keeps r²SCAN's bulk lattice along its plane, in the shortest repeat. PBEsol relaxed all its atoms, both as cut and from a shaken start with no symmetry. The shaken one ended no lower, to within 4 meV, so r²SCAN then relaxed the other. Longer repeats and other packings weren't searched, so it needn't be the lowest form, and a real film might reconstruct or break up. r²SCAN's relaxation has 0.1 eV of smearing, and k-points that span 40 Å or more. With those it also tried a start with parallel moments and one with mixed signs. The cell is 0.220 eV lower with moments, so it was relaxed again with them, and the other methods start from those. Each method's final run also started from larger moments, whose state is taken, with no further relaxation, if it's over 3 meV lower. Another magnetic order may be lower still.", "tests": "Our sums gave free electrons' exact conductance within 1% in one, two and three dimensions, but they can miscount at a node or a small gap, usually upwards, unless the mesh there is very fine. Several metals' bulk conductances are within about 1% of those that a second code, our DFT code, gave by another method, and CoSi's and CuAl2's within 3%. A finer mesh moved most tested bulks' by at most about 1%. In seven films, of Cu, Ru, Mo, NiAl, MoP, CoSi and NbAs, a cutoff of 600 eV, 5 Å more vacuum, denser k-points or a finer mesh for the bands moved r²SCAN's conductance by at most 1.1%, its excess energy by 0.4% and its work function by 0.03 eV (0.7%). ", "lab_check": "The conductance hasn't been checked against measurements. The work functions missed our check, on 24 clean faces of ten elements, in films of 1.5 nm or more, against Derry, Kern and Worth's recommended values (as arXiv:1902.07811 quotes them). On average r²SCAN's were 0.28 eV (5.9%) off, PBEsol's 0.20 eV (4.2%) and RPBE's 0.41 eV (8.7%), mostly too low, where our mark was 5%. Their changes between faces were 38 to 43% off, against a mark of 35%, though about 89% had the right sign.", "doubts": ["Some of these results are doubtful; see the notes after them."], "results": {"r²SCAN": {"ballistic_conductance_along": {"[10-1]": {"in_quanta_of_2e2_over_h_per_nm_of_width": 4.63, "per_area_of_the_cross_section_per_fOhm_m2": 0.542, "the_bulk's_per_fOhm_m2": 1.13, "over_the_bulk's": 0.481, "quanta_with_the_chemical_potential_shifted_by_eV": {"-0.2": 4.43, "-0.1": 5.54, "+0.1": 3.26, "+0.2": 3.61}, "percent_in_the_up_spin": 24, "conductivity_over_the_bulk's_if_all_states_had_one_lifetime": 0.151}, "[1-21]": {"in_quanta_of_2e2_over_h_per_nm_of_width": 4.75, "per_area_of_the_cross_section_per_fOhm_m2": 0.556, "the_bulk's_per_fOhm_m2": 1.13, "over_the_bulk's": 0.491, "quanta_with_the_chemical_potential_shifted_by_eV": {"-0.2": 4.48, "-0.1": 5.62, "+0.1": 3.34, "+0.2": 3.7}, "percent_in_the_up_spin": 24, "conductivity_over_the_bulk's_if_all_states_had_one_lifetime": 0.151}}, "density_of_states_at_the_chemical_potential_per_eV_and_atom_of_the_conductor": 0.645, "the_bulk's_density_of_states": 0.323, "work_function_eV": 4.14, "excess_energy_eV_per_atom": 0.426, "excess_energy_per_nominal_surface_J_m2": 1.88, "moments_in_the_atoms'_spheres_muB": {"least": -0.06, "most": 0.42, "sum": 0.8}}, "PBEsol": {"lengths_scaled_by": 0.9931, "ballistic_conductance_along": {"[10-1]": {"in_quanta_of_2e2_over_h_per_nm_of_width": 5.68, "per_area_of_the_cross_section_per_fOhm_m2": 0.671, "the_bulk's_per_fOhm_m2": 1.14, "over_the_bulk's": 0.586, "quanta_with_the_chemical_potential_shifted_by_eV": {"-0.2": 8.12, "-0.1": 8.04, "+0.1": 3.82, "+0.2": 5.2}, "percent_in_the_up_spin": 34, "conductivity_over_the_bulk's_if_all_states_had_one_lifetime": 0.181}, "[1-21]": {"in_quanta_of_2e2_over_h_per_nm_of_width": 5.8, "per_area_of_the_cross_section_per_fOhm_m2": 0.684, "the_bulk's_per_fOhm_m2": 1.15, "over_the_bulk's": 0.594, "quanta_with_the_chemical_potential_shifted_by_eV": {"-0.2": 8.06, "-0.1": 8.08, "+0.1": 3.88, "+0.2": 5.31}, "percent_in_the_up_spin": 34, "conductivity_over_the_bulk's_if_all_states_had_one_lifetime": 0.181}}, "density_of_states_at_the_chemical_potential_per_eV_and_atom_of_the_conductor": 0.79, "the_bulk's_density_of_states": 0.324, "work_function_eV": 4.34, "excess_energy_eV_per_atom": 0.457, "excess_energy_per_nominal_surface_J_m2": 2.04, "moments_in_the_atoms'_spheres_muB": {"least": -0.03, "most": 0.41, "sum": 0.79}}, "RPBE": {"lengths_scaled_by": 1.0071, "ballistic_conductance_along": {"[10-1]": {"in_quanta_of_2e2_over_h_per_nm_of_width": 5.01, "per_area_of_the_cross_section_per_fOhm_m2": 0.583, "the_bulk's_per_fOhm_m2": 1.11, "over_the_bulk's": 0.524, "quanta_with_the_chemical_potential_shifted_by_eV": {"-0.2": 5.36, "-0.1": 5.77, "+0.1": 3.51, "+0.2": 4.44}, "percent_in_the_up_spin": 22, "conductivity_over_the_bulk's_if_all_states_had_one_lifetime": 0.169}, "[1-21]": {"in_quanta_of_2e2_over_h_per_nm_of_width": 5.15, "per_area_of_the_cross_section_per_fOhm_m2": 0.599, "the_bulk's_per_fOhm_m2": 1.12, "over_the_bulk's": 0.535, "quanta_with_the_chemical_potential_shifted_by_eV": {"-0.2": 5.34, "-0.1": 5.84, "+0.1": 3.58, "+0.2": 4.54}, "percent_in_the_up_spin": 23, "conductivity_over_the_bulk's_if_all_states_had_one_lifetime": 0.169}}, "density_of_states_at_the_chemical_potential_per_eV_and_atom_of_the_conductor": 0.734, "the_bulk's_density_of_states": 0.344, "work_function_eV": 4.06, "excess_energy_eV_per_atom": 0.394, "excess_energy_per_nominal_surface_J_m2": 1.71, "moments_in_the_atoms'_spheres_muB": {"least": -0.05, "most": 0.43, "sum": 0.81}}, "PBEsol+SOC": {"no_result": "It's magnetic in PBEsol, and we added spin–orbit coupling only where there are no moments."}}, "agreement_on_the_conductance_per_area": {"[10-1]": {"range_across_methods_as_percent_of_their_mean": 21, "it_is": "below the bulk's in every method"}, "[1-21]": {"range_across_methods_as_percent_of_their_mean": 21, "it_is": "below the bulk's in every method"}}, "inside_the_film": {"about": "In r²SCAN. The shares of the conductance along [10-1] weigh each state by its projections on the atoms' spheres, which favour d orbitals.", "layers": 5, "spacings_of_the_top_layers_in_the_bulk_and_here_A": [[1.323, 1.31], [1.323, 1.311], [1.323, 1.311]], "percent_of_the_conductance_by_layer_from_the_top": [["Zr", 38.5], ["N", 4.7], ["Zr", 13.7], ["N", 4.7], ["Zr", 38.5]]}, "structure_in_r²SCAN": {"repeat_A": [[3.2402, 0.0, 0.0], [1.6201, 2.8061, 0.0]], "currents'_directions": {"[10-1]": [1.0, 0.0, 0.0], "[1-21]": [0.0, -1.0, 0.0]}, "atoms_A": [["Zr", 3.24, 1.871, 7.529], ["N", 0.0, 0.0, 8.839], ["Zr", 1.62, 0.935, 10.15], ["N", 3.24, 1.871, 11.461], ["Zr", 0.0, 0.0, 12.771]], "their_moments_muB": [0.42, 0.01, -0.07, 0.01, 0.42]}, "notes_on_the_results": {"doubts": ["It has moments in r²SCAN, unlike the bulk in these runs. r²SCAN tends to overestimate a metal's moments, so they may be too large or spurious."]}, "run_times": ["r²SCAN relaxation of a bulk crystal, in VASP, 4 runs (2 atoms): 19 to 87 s each on 16 vCPUs (AMD EPYC, Intel Xeon).", "r²SCAN bands of a bulk crystal, in VASP (2 atoms): 324 s on 16 vCPUs (Intel Xeon).", "PBEsol relaxation of a bulk crystal, in VASP, 4 runs (2 atoms): 14 to 51 s each on 16 vCPUs (AMD EPYC).", "PBEsol bands of a bulk crystal, in VASP (2 atoms): 155 s on 16 vCPUs (AMD EPYC).", "RPBE relaxation of a bulk crystal, in VASP, 4 runs (2 atoms): 8 to 26 s each on 16 vCPUs (AMD EPYC, Intel Xeon).", "RPBE bands of a bulk crystal, in VASP (2 atoms): 183 s on 16 vCPUs (Intel Xeon).", "PBEsol bands with spin–orbit coupling of a bulk crystal, in VASP (2 atoms): 1,030 s on 16 vCPUs (AMD EPYC).", "PBEsol relaxation of a film, in VASP, 2 runs (5 atoms): 35 to 102 s each on 16 vCPUs (AMD EPYC, Intel Xeon).", "r²SCAN relaxation of a film, in VASP, 2 runs (5 atoms): 160 to 279 s each on 16 vCPUs (AMD EPYC).", "r²SCAN single point of a film, in VASP, 3 runs (5 atoms): 168 to 240 s each on 16 vCPUs (AMD EPYC, Intel Xeon).", "r²SCAN bands of a film, in VASP (5 atoms): 1,543 s on 16 vCPUs (AMD EPYC).", "r²SCAN single point of a bulk crystal, in VASP, 2 runs (2 atoms): 43 to 68 s each on 16 vCPUs (AMD EPYC, Intel Xeon).", "PBEsol bands of a film, in VASP (5 atoms): 1,407 s on 16 vCPUs (AMD EPYC).", "PBEsol single point of a film, in VASP (5 atoms): 62 s on 16 vCPUs (Intel Xeon).", "PBEsol single point of a bulk crystal, in VASP, 2 runs (2 atoms): 20 to 43 s each on 16 vCPUs (AMD EPYC).", "RPBE bands of a film, in VASP (5 atoms): 839 s on 16 vCPUs (Intel Xeon).", "RPBE single point of a film, in VASP (5 atoms): 141 s on 16 vCPUs (AMD EPYC).", "RPBE single point of a bulk crystal, in VASP, 2 runs (2 atoms): 32 to 54 s each on 16 vCPUs (AMD EPYC)."]}